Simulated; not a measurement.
{"subject": "Diffusion of one Al adatom on Co(0001)", "series": ["Adatoms on Co(0001), in which the adatom changes", "Al adatoms on metals' close-packed faces, in which the substrate's metal changes"], "substrate": "The cell has Co₆₄ and one adatom, in 10.06 × 10.06 Å at 60°, and is 22.0 Å high. It was cut from the hcp crystal (a = 2.516 Å in RPBE, and r²SCAN+rVV10's c/a of 1.626), with close-packed rows along x, and its lowest 32 atoms are held. In RPBE the slab's moments of over 0.3 μB are all parallel. The clean slab was relaxed in each semilocal method, also from one random shake, which found nothing lower by over 0.02 eV. No other reconstruction was tried, whatever the real face does.", "method": {"RPBE": "Plane-wave PAW in the DFT code, with a cutoff of 420 eV (the middle of a smooth one), 3 × 3 k-points centred on Γ, Gaussian smearing of 0.15 eV extrapolated to zero, and a dipole correction. Spin is collinear, with a free moment. Each site and saddle is converged to 0.03 eV/Å on DFT's own forces, and each saddle's DFT curvature along its path is negative or nearly zero, unless a doubt says otherwise. Forces had an SCF tolerance of 1e-6 eV an atom, which is looser than the default. Each energy had the default, and the program's search for lower electronic states. In a magnetic slab that search keeps the order of the slab's moments.", "r²SCAN+rVV10": "Converged in the same way at its own lattice constant (-2.1%), with a cutoff of 510 eV. RPBE's points didn't give its barriers, so it had a search of its own, from those paths.", "search": "The learned potential PET-OMat-S v1.0.0, corrected to this case's 12 RPBE points, proposed the structures. From 6 unlike places it found 2 sites and traced 1 path between sites, and 4 exchanges with one surface atom, of which DFT followed the lowest if it came within about 0.6 eV of the hops. Every energy here is DFT's, but which sites a saddle joins, and the stability of each point in other directions, rest on that corrected potential. An exchange that DFT didn't follow can still end far below the adatom's lowest site.", "left_out": "The energies have no zero-point or thermal part, and no spin–orbit coupling. The cell is neutral, and the surface has no defects but those named."}, "known_errors": ["Against 87 measured barriers on flat faces, mostly of metals, r²SCAN+rVV10's median error is 26% (0.08 eV), more often too high than too low, which misses our mark of 20%. Between cases that share an adatom or a substrate and differ by over 0.1 eV, it has the right order in 169 of 186 pairs, with a mean error of 47% of the mean difference. The measurements have errors too, and those of different laboratories sometimes differ severalfold. On the 67 that all three have, the median errors are 25% in r²SCAN+rVV10, 26% in PBEsol and 19% in RPBE.", "Against 26 measured adsorption energies of metal atoms, nearly all on metals, r²SCAN+rVV10's median error is 26% (0.53 eV; always guessing the measured median gives 15%), and it binds too strongly in 21. That misses our mark of 10%.", "A harder search from other starts, begun on another potential, was made for 24 random cases of this sort. It changed none of 31 barriers by over 0.03 eV, and 2 more had a value in only one of the searches. Rearranged structures are only met by chance, and it met one over 0.1 eV below the usual search's lowest in 1 of those cases. In one its lowest site was 1.6 eV (20%) higher.", "In 15 random cases on flat metals, two more layers with a finer k-mesh and more vacuum changed barriers by a mean of 0.01 eV (2% of their mean size) and at most 0.03 eV, and adsorption energies by a mean of 0.04 eV (1% or less of their mean size) and at most 0.14 eV. In 1 case the larger cell gave no barrier. In one more the two cells' lowest sites were unlike structures, 2.8 eV apart.", "In 11 random cases on flat metals, a wider cell changed barriers by a mean of 0.01 eV (3% of their mean size) and at most 0.07 eV, and adsorption energies by a mean of 0.04 eV (1% of their mean size) and at most 0.11 eV. In one more the two cells' lowest sites were unlike structures, 1.1 eV apart."], "meanings": "An adsorption energy is from the clean slab and the free atom, and is negative where the atom binds. A barrier for hopping is the highest saddle on the lowest route that was found from the adatom's lowest site to a copy of it, less that site's energy. A structure counts as rearranged, and not as a site, if an atom of the slab has left its place, or if the adatom lies over 2 Å below where it would touch the slab from above (by covalent radii).", "energies_eV": {"barrier for hopping, in the easiest direction": {"RPBE": 0.038, "r²SCAN+rVV10": 0.152}, "adsorption energy": {"RPBE": -3.124, "r²SCAN+rVV10": -3.92}}, "rates_per_second": {"about": "At 25, 100, 250 and 400 °C, for crossing one copy of that saddle from the site that its barrier counts from, by transition-state theory with no tunnelling or recrossing. Every method takes RPBE's prefactors, which treat the adatom alone, on a held slab, as a quantum harmonic oscillator. The prefactors haven't been checked against measurements, and an error of 0.1 eV in a barrier changes a rate 49-fold at 25 °C and 5.6-fold at 400 °C.", "hopping, in the easiest direction": {"prefactor": "2.1e12, 2.1e12, 2.1e12, 2.1e12 (from vibrations of 3.1, 3.1 and 7.9 THz at the site, and 4.6 and 8.0 THz across the saddle)", "RPBE": "4.7e11, 6.4e11, 8.9e11, 1.1e12", "r²SCAN+rVV10": "5.6e9, 1.8e10, 7.1e10, 1.5e11"}}, "routes_in_RPBE": {"barrier for hopping, in the easiest direction": "Routes of this height span the whole plane. On the corrected potential one of them has 2 moves, of 1.5 and 1.5 Å, and advances by (1.3, -2.2) Å."}, "sites_and_saddles_in_RPBE": {"lowest site": {"place": "an fcc hollow (above no atom of the second layer)", "nearest_neighbours_A": "2 Co at 2.42, 1 Co at 2.43", "height_over_the_clean_slab's_outermost_atom_A": 1.93, "most_displaced_atom_of_the_slab": "Co, by 0.03 Å", "adatom's_Bader_charge_e": 0.82, "adatom's_Hirshfeld_moment_muB_along_the_top_layer's": 0.06, "change_in_the_work_function_eV": -0.34, "atoms_around_the_adatom_A": "Al 0.00 0.00 0.00; Co 1.29 0.74 -1.92; Co -1.29 0.74 -1.92; Co 0.00 -1.49 -1.92; Co 0.00 2.89 -1.91; Co 2.50 -1.45 -1.91; Co -2.50 -1.45 -1.91; Co 0.00 1.45 -3.89; Co 1.26 -0.73 -3.89; Co -1.26 -0.73 -3.89"}, "saddle of the hop": {"energy_over_the_lowest_site_eV": 0.038, "place": "0.2 Å from a bridge", "nearest_neighbours_A": "2 Co at 2.35, 1 Co at 2.72", "height_over_the_clean_slab's_outermost_atom_A": 1.91, "most_displaced_atom_of_the_slab": "Co, by 0.07 Å", "adatom's_Bader_charge_e": 0.82, "adatom's_Hirshfeld_moment_muB_along_the_top_layer's": 0.02, "change_in_the_work_function_eV": -0.34, "adatom's_rough_share_of_the_motion_along_the_path": 0.98, "atoms_around_the_adatom_A": "Al 0.00 0.00 0.00; Co -0.82 -1.06 -1.93; Co 0.51 1.24 -1.93; Co 1.71 -0.99 -1.86; Co -2.00 1.16 -1.86; Co 0.47 -3.17 -1.90; Co 2.99 1.18 -1.90; Co 0.47 -0.27 -3.87; Co -3.30 -1.00 -1.91; Co -0.79 3.36 -1.91"}, "other site 1": {"energy_over_the_lowest_site_eV": 0.028, "place": "an hcp hollow (above an atom of the second layer)", "nearest_neighbours_A": "3 Co at 2.42", "height_over_the_clean_slab's_outermost_atom_A": 1.9, "most_displaced_atom_of_the_slab": "Co, by 0.04 Å", "adatom's_Bader_charge_e": 0.83, "adatom's_Hirshfeld_moment_muB_along_the_top_layer's": -0.01, "change_in_the_work_function_eV": -0.33, "atoms_around_the_adatom_A": "Al 0.00 0.00 0.00; Co -1.29 -0.75 -1.90; Co 0.00 1.49 -1.90; Co 1.30 -0.75 -1.90; Co -2.49 1.44 -1.88; Co 0.00 -2.89 -1.88; Co 2.50 1.44 -1.88; Co 0.00 0.00 -3.85"}}, "in_the_other_searches": {"r²SCAN+rVV10": {"lowest site": {"place": "an fcc hollow (above no atom of the second layer)", "nearest_neighbours_A": "3 Co at 2.38", "size_of_the_adatom's_moment_muB": 0.16}, "saddle of the easiest hop": {"place": "an hcp hollow (above an atom of the second layer)", "nearest_neighbours_A": "2 Co at 2.38, 1 Co at 2.39", "size_of_the_adatom's_moment_muB": 0.13}}}, "clean_surface": {"work_function_eV": {"RPBE": 4.75, "r²SCAN+rVV10": 5.11}, "top_layer's_d_band_centre_from_the_Fermi_level_eV": {"RPBE": {"Co": -1.36}}, "largest_Hirshfeld_moment_of_an_atom_muB": {"RPBE": 1.77, "r²SCAN+rVV10": 1.87}}, "free_atom": {"moment_muB": {"RPBE": 1.0, "r²SCAN+rVV10": 1.0}}, "run_times": ["r²SCAN+rVV10 relaxation of a bulk metal in the DFT code (2 atoms): 14 s on 8 vCPUs (AMD EPYC).", "r²SCAN+rVV10 relaxation of a clean slab (64 atoms): 1,000 s on 16 vCPUs (AMD EPYC).", "RPBE relaxation of a bulk metal in the DFT code (2 atoms): 13 s on 8 vCPUs (AMD EPYC).", "RPBE relaxation of a clean slab, 2 runs (64 atoms): 28 to 134 s each on 16 vCPUs (AMD EPYC).", "search for sites and paths on the learned potential PET-OMat-S v1.0.0 (65 atoms): 109 s on 8 vCPUs (AMD EPYC).", "RPBE single points that steer the search in the DFT code, 3 runs (65 atoms): 46 to 144 s each on 16 vCPUs (Intel Xeon, Intel Xeon 6975P-C).", "search for sites and paths on the learned potential PET-OMat-S v1.0.0, corrected to the DFT points so far, 6 runs (65 atoms): 94 to 208 s each on 8 vCPUs (AMD EPYC, Intel Xeon).", "RPBE points that settle a minimum, and its search for lower states, in the DFT code, 2 runs (65 atoms): 145 to 249 s each on 16 vCPUs (AMD EPYC, Intel Xeon 6975P-C).", "RPBE points that settle a saddle, and its search for lower states, in the DFT code (65 atoms): 252 s on 16 vCPUs (Intel Xeon).", "RPBE single point of a clean slab, with the search for lower states, in the DFT code (64 atoms): 142 s on 16 vCPUs (AMD EPYC).", "RPBE states of a free atom in the DFT code (1 atoms): 41 s on 8 vCPUs (AMD EPYC).", "RPBE single points for the adatom's vibrations in the DFT code, 2 runs (65 atoms): 218 to 275 s each on 16 vCPUs (AMD EPYC, Intel Xeon).", "r²SCAN+rVV10 single point of a clean slab, with the search for lower states, in the DFT code (64 atoms): 250 s on 16 vCPUs (AMD EPYC).", "r²SCAN+rVV10 states of a free atom in the DFT code (1 atoms): 249 s on 8 vCPUs (AMD EPYC).", "r²SCAN+rVV10 points that settle a minimum, and its search for lower states, in the DFT code, 2 runs (65 atoms): 427 to 654 s each on 16 vCPUs (Intel Xeon).", "r²SCAN+rVV10 points that settle a saddle, and its search for lower states, in the DFT code (65 atoms): 2,013 s on 16 vCPUs (Intel Xeon).", "r²SCAN+rVV10 single points that steer the search in the DFT code (65 atoms): 204 s on 16 vCPUs (AMD EPYC)."]}